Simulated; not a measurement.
{"formula": "Mn4Al11", "space_group": "P-1", "property": "core-level shift in X-ray photoemission", "of": {"line": "Mn 2p", "reference": "ferromagnetic MnP, in space group 62"}, "method": {"name": "r²SCAN without spin–orbit coupling, with a core electron lifted to the Fermi level on one atom in a supercell of 60 atoms, and the valence electrons relaxed (ΔSCF). Our own script subtracts the reference crystal's result", "program": "VASP 6.6.1", "known_error": "Our only tests on magnets were ten lines of Fe, Co, Ni, NiO, Co₃Sn₂S₂, CuBi₂O₄ and VN (to which r²SCAN gives moments), of which divalent Cu's lay 1.5 eV below the measured one, and the others from 0.7 below to 0.4 above, while in ionic oxides without moments most lines were about 1 eV too high."}, "notes": ["The sites of Mn are numbered as the structure lists them, and a value without a site is the mean over its atoms.", "A positive shift is a higher binding energy than the reference's. The initial-state part is from the level's depth in the ground state, and the screening part is positive where the hole is screened less well than in the reference. Satellites, vibrations and surfaces are left out.", "The level's depth is from the crystal's own cell, and the screening part from two runs of the supercell with the same settings, with the hole and without. There the hole's atom is a species of its own, and the others may have softer PAW files.", "The reference was calculated at its measured structure.", "The remaining notes are on the crystal's structure and ground state.", "r²SCAN can give a metal moments that are too large, or that the real one lacks, and can choose the wrong order."], "values": {"binding_energy_from_the_fermi_level_eV": 638.3, "binding_energy_shift_eV": -0.4, "initial_state_part_eV": -0.55, "screening_part_eV": 0.15, "binding_energy_from_the_fermi_level_by_site_eV": {"Mn1": 638.36, "Mn2": 638.24}, "binding_energy_shift_by_site_eV": {"Mn1": -0.34, "Mn2": -0.46}, "initial_state_part_by_site_eV": {"Mn1": -0.57, "Mn2": -0.52}, "screening_part_by_site_eV": {"Mn1": 0.23, "Mn2": 0.07}, "counted_from": "the Fermi level", "reference_counted_from": "the Fermi level"}, "structure": {"cell": {"a": 5.006, "b": 5.099, "c": 8.804, "alpha": 74.72, "beta": 87.98, "gamma": 79.9}, "sites": [["Mn", "2i", 0.3235, 0.8635, 0.5969], ["Mn", "2i", 0.3373, 0.6107, 0.1287], ["Al", "1a", 0, 0, 0], ["Al", "2i", 0.0659, 0.8441, 0.318], ["Al", "2i", 0.154, 0.5411, 0.8735], ["Al", "2i", 0.1602, 0.3003, 0.3778], ["Al", "2i", 0.4142, 0.3419, 0.6313], ["Al", "2i", 0.4763, 0.1054, 0.1274]], "relaxed_in": "r²SCAN", "starting_structure": "a measured one from the Crystallography Open Database"}, "ground_state": {"method": "r²SCAN", "program": "our DFT code", "energy_above_hull_meV_per_atom": 9, "magnetic_order": "ferrimagnetic"}, "notes_on_the_results": {"notes": ["The spins were started in the crystal's ferrimagnetic order. The calculated moment on Mn, if it is real, would split the line into a multiplet. That is left out, since the level is averaged over both spins, so a spectrum's tallest peak may lie elsewhere. The hole changes its atom's valence moment from 2.6 to 2.1 μB at Mn1 and from 1.7 to 1.0 μB at Mn2. A real line then has satellites, and this is the energy of its best screened part.", "In the reference, the hole changes its atom's moment from 1.9 to 0.3 μB, which is part of the screening there."]}, "run_times": {"this_property": ["VASP, r²SCAN ground state with its core levels, 2 runs (spin-polarised): 4.5 min (8 atoms, 896 k-points) and 28 min (15 atoms, 450 k-points) on 16 vCPUs.", "VASP, r²SCAN ΔSCF core-level binding energy from a ground state and a core-hole run, 3 runs (spin-polarised): from 33 min (60 atoms, 3×3×3 k-mesh) to 39 min (32 atoms, 4×4×4 k-mesh) on 16 vCPUs, summing to 1.8 h.", "Together these used 38 vCPU-hours.", "Its runs, timed or not, include those on its reference."]}}